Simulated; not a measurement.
{"formula": "Na3NpO4(O2)", "space_group": "P2_1/c", "property": "spin–orbit splittings at the band edges", "method": {"name": "r²SCAN with spin–orbit coupling", "program": "dft", "known_error": "In our tests on 11 semiconductors with no atom heavier than tellurium, r²SCAN's split-off energies were typically 5% under the measured ones (in Carrier and Wei, arXiv:cond-mat/0403409), while its gaps are usually too narrow, and its spin splittings have had only one test against measurement (Sakano et al., arXiv:1205.3005)."}, "notes": ["The bands, and so the gap, were made self-consistent with spin–orbit coupling, with no atom moved.", "The crystal has an inversion, which with time reversal keeps every level twofold, so no band's spins are split.", "Coordinates of k are in the reciprocal axes of the conventional cell.", "The remaining notes are on the crystal's structure and ground state.", "Where empty 5f levels set the gap, that in r²SCAN can be far narrower than a hybrid functional's, and we haven't tested it against measurement.", "With spin–orbit coupling a gap in r²SCAN is usually too narrow, so it needn't be nearer the real one than the gap without."], "values": {"r²SCAN_gap_without_the_coupling_eV": 0.85, "r²SCAN_gap_with_the_coupling_eV": 0.7, "valence_top_at": "zone-boundary point k = (0.5, 0, 0)", "conduction_bottom_at": "Γ", "valence_spin_splitting_meV": 0, "valence_spin_splitting_coefficient_α_eV_Å": 0, "conduction_spin_splitting_meV": 0, "conduction_spin_splitting_coefficient_α_eV_Å": 0}, "structure": {"cell": {"a": 5.318, "b": 6.102, "c": 9.937, "beta": 122.03}, "sites": [["Na", "2a", 0, 0, 0], ["Na", "4e", 0.2456, 0.0512, 0.7676], ["Np", "2d", 0.5, 0, 0.5], ["O", "4e", 0.1015, 0.5929, 0.0205], ["O", "4e", 0.2332, 0.0488, 0.2755], ["O", "4e", 0.4587, 0.2029, 0.0341]], "relaxed_in": "r²SCAN", "starting_structure": "a calculated one from the Alexandria database"}, "ground_state": {"method": "r²SCAN", "program": "dft", "energy_above_hull_meV_per_atom": 81, "magnetic_order": "none"}, "notes_on_the_results": {"notes": ["Without the coupling, the valence edge at the zone-boundary point k = (0.5, 0, 0) has three levels within 112 meV. With it, the second pair of levels there lies 129 meV lower than the first, and the third 327 meV lower. The closest fit to one threefold level has a split-off energy of 251 meV. That doesn't count as a value, since the fit misses one of the levels by 34 meV.", "Without the coupling, the conduction edge isn't a threefold level that lies clear of the other bands, so it gets no split-off energy."]}, "run_times": {"this_property": ["r²SCAN+SOC single point with band energies (20 atoms, 60 k-points, with a search for the band edges over many further k-points): 9.6 min on 16 vCPUs (Intel Xeon)."]}}